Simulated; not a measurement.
{"formula": "Mg6PdCu2", "space_group": "Immm", "property": "electric field gradients and quadrupole couplings", "method": {"name": "r²SCAN", "program": "our DFT code", "known_error": "In our tests on 74 crystals, 83 quadrupole couplings of various elements lay typically 10% from the measured ones, and within 25% four times in five, though small ones can be far off."}, "notes": ["The gradients are for atoms at rest. Vzz is the tensor's principal value of largest size. A coupling is the size of eQVzz/h, for the isotope's tabulated quadrupole moment Q (Stone, IAEA, INDC(NDS)-0833, 2021). A site's number counts its element's sites in the structure's order."], "caution": "Some of these results are doubtful; see the notes after them.", "structure": {"cell": {"a": 8.246, "b": 8.599, "c": 9.11}, "sites": [["Mg", "8l", 0, 0.2871, 0.3313], ["Mg", "8m", 0.1917, 0, 0.2487], ["Mg", "8n", 0.1827, 0.2783, 0], ["Pd", "2a", 0, 0, 0], ["Pd", "2c", 0.5, 0.5, 0], ["Cu", "4e", 0.3469, 0, 0], ["Cu", "4j", 0.5, 0, 0.3693]], "relaxed_in": "r²SCAN", "starting_structure": "a calculated one from the Alexandria database"}, "values": {"sites": {"Mg1": {"Vzz_1e21_V_per_m2": -1.02, "asymmetry": 0.46, "isotope": "25Mg", "quadrupole_coupling_size_MHz": 4.9, "highest_NQR_line_MHz": 1.42}, "Mg2": {"Vzz_1e21_V_per_m2": 1.54, "asymmetry": 0.51, "isotope": "25Mg", "quadrupole_coupling_size_MHz": 7.43, "highest_NQR_line_MHz": 2.13}, "Mg3": {"Vzz_1e21_V_per_m2": -1.36, "asymmetry": 0.44, "isotope": "25Mg", "quadrupole_coupling_size_MHz": 6.53, "highest_NQR_line_MHz": 1.89}, "Pd1": {"Vzz_1e21_V_per_m2": -8.27, "asymmetry": 0.18, "isotope": "105Pd", "quadrupole_coupling_size_MHz": 132, "highest_NQR_line_MHz": 39.3}, "Pd2": {"Vzz_1e21_V_per_m2": -2.23, "asymmetry": 0.86, "isotope": "105Pd", "quadrupole_coupling_size_MHz": 35.6, "highest_NQR_line_MHz": 9.65}, "Cu1": {"Vzz_1e21_V_per_m2": -4.8, "asymmetry": 0.46, "Vzz_axis": "along a (towards a neighbouring Cu)", "isotope": "63Cu", "quadrupole_coupling_size_MHz": 25.5, "highest_NQR_line_MHz": 13.2}, "Cu2": {"Vzz_1e21_V_per_m2": 0.99, "asymmetry": 0.24, "Vzz_axis": "along a", "isotope": "63Cu", "quadrupole_coupling_size_MHz": 5.28, "highest_NQR_line_MHz": 2.67}}}, "ground_state": {"method": "r²SCAN", "program": "our DFT code", "energy_above_hull_meV_per_atom": 42, "magnetic_order": "none"}, "notes_on_the_results": {"notes": ["By Löwdin's projections, Cu1's d orbitals hold 9.86 electrons, and dxy + dx²−y² − (dxz + dyz)/2 − dz² is +0.02, with z along the axis of Vzz; Cu2's d orbitals hold 9.87 electrons, and dxy + dx²−y² − (dxz + dyz)/2 − dz² is −0.01, with z along the axis of Vzz. These counts move charge from anions to cations, so they compare only between sites with like neighbours, and to about 0.03 electron. A positive imbalance makes Vzz more positive, but uneven p orbitals, which aren't counted, often outweigh it.", "The gradient at Pd1 and Pd2 is what is left of large parts that cancel. In our repeats of gradients over 0.3 × 10²¹ V/m² that passed our other checks, our DFT code's and VASP's sizes differed by over a quarter at 3 of 36 sites of Pd and 12 of 55 of Pt.", "At Mg1, Mg2, Mg3, Pd1 and Pd2, a coarser mesh of k-points may change the gradient by up to a quarter, or by 0.04 × 10²¹ V/m² where it is small.", "Where the asymmetry is near 1, Vzz's sign and axis say little."]}, "run_times": {"this_property": ["Our DFT code, r²SCAN single point with electric field gradients, 2 runs (18 atoms): 22 s (288 k-points) and 42 s (9×9×9 k-mesh) on 16 vCPUs (Intel Xeon).", "Our DFT code, r²SCAN single point (18 atoms, 288 k-points): 14 s on 16 vCPUs (AMD EPYC).", "Together these used 21 vCPU-minutes."]}}